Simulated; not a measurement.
{"material": "amorphous SiO₂/largely crystalline HfO₂ with an oxide layer of 75% Zr and 25% Gd", "family": "dipole layers between amorphous silica and largely crystalline hafnia", "design": {"dopant": "Gd", "codopant": "Zr", "share": 75}, "added_cations_1e14_per_cm2": {"Gd": 1.81, "Zr": 5.44}, "method": "Learned potentials made this structure. NEP89 quenched the two films, and PET-MAD relaxed them, and then, with every mass set to 25 u, melted the middle of the stack at 5000 K, held it at 3200 K for 4.5 ps, cooled it to 1400 K in 9 ps and then to 100 K, and relaxed it. r²SCAN in VASP at 420 eV (PAW, Γ point, dipole correction) then relaxed it for up to 12 steps, towards 0.12 eV/Å. Atoms tagged 0 stayed where the potentials put them, and those tagged 2 moved as one body. A threshold shift is the vacuum step of a blank, which is the same stack with a layer of HfO₂, less this stack's. The learned potential is poor for open 4f shells, so it melted Y in place of Gd, and only the DFT relaxation tells the two apart. There Gd is trivalent, with its 4f electrons held in the core, so their levels are left out of the gap. Our DFT code has no PAW file of Eu, Gd or Yb with 4f in the core, so VASP calculated these cells. The undoped ones are our DFT code's.", "check_against_measurements": "This method missed its check: for six elements, differences between mean shifts were 0.32 V off, where 0.25 was allowed and predicting no change gives 0.44. That supports a large change's direction, and not its size. The other quantities are unchecked. Measured with Gd alone, in other stacks: about −0.35 V from a cap of unknown dose, though +0.11 V without the gate's silicon overlayer (Caraveo-Frescas et al., Applied Physics Letters, 2012). No measured shift was compared for Zr.", "limits": "There is no silicon channel, gate metal or fixed charge, and the layer was put at the interface by hand. The potentials have no explicit long-range electrostatics. PET-MAD's energies favour large dipoles more than r²SCAN's do, so it probably exaggerates differences between layers. The slab's free faces can set its gap. The melt's height is fixed by an assumed volume for each oxide, which the added thickness mostly repeats.", "note": "This is one small glass. Its step scatters from glass to glass by 0.6 to 1.2 V, depending on the layer, so only the mean of many is a prediction. A state's shares are of its weight inside VASP's PAW spheres, and another division would give other shares.", "zero_of_the_shifts": "The blank only adds HfO₂ to HfO₂, which should shift nothing, yet its vacuum step lies 0.26 ± 0.05 V from that of the stack with no layer, for an unknown cause. So the zero of these shifts is unsure by about that much, and those from the blank were mostly more negative than the measured ones. This layer's mean shift is negative from the blank and positive from the stack with no layer, so the calculation doesn't show which way it moves a threshold.", "threshold_shift_of_all_cells_V": {"mean": -0.094, "standard_error": 0.072, "cells": 128, "mean_from_the_stack_with_no_layer": 0.171}, "r2SCAN": {"vacuum_step_hafnia_less_silica_eV": -1.205, "slab_gap_eV": 3.968, "highest_filled_state_shares": {"O": 0.92, "Si": 0.01, "Hf": 0.02, "Gd": 0.02, "Zr": 0.02}, "lowest_empty_state_shares": {"O": 0.15, "Si": 0.01, "Hf": 0.04, "Gd": 0.05, "Zr": 0.76}, "threshold_shift_V": -0.657, "largest_force_left_eV_per_angstrom": 0.051, "dopants": {"Gd": {"effective_coordination_number": 6.28, "oxygen_bond_angstrom": 2.397, "share_of_its_oxygens_on_Si": 0.62, "share_of_its_oxygens_on_Hf": 0.54}, "Zr": {"effective_coordination_number": 4.83, "oxygen_bond_angstrom": 2.069, "share_of_its_oxygens_on_Si": 0.56, "share_of_its_oxygens_on_Hf": 0.52}}, "Si_O_Si_bridges": 38, "oxygens_on_one_Si": 20, "O_O_bonds": 0}, "structure_from_the_learned_potentials": {"cell_angstrom": [10.5, 10.5, 29.0], "elements": "O O O O Si O Si O O O O O Si O O Si Si Si O Si Si O O O Si O Si O O Si O O O Si O O O O O Si Si O O Si O O O O O Si Si O O O O O O Si Si O Si O O O Si Si O O Si O O Si O Hf Hf O O O O O O O O O O O O Hf O O Hf Hf O O O Hf Hf O O Hf O Hf Hf O Hf Hf Hf Hf O O Hf O Hf O O O O O O O O O O Hf O O O O Hf Hf Hf Hf O O O O Hf O Hf O O Hf O O O O Gd O O O Zr O Gd Zr Zr O Zr O Zr O Zr O O O O O O", "tags": "01001111001000010100011011110001001000001110110010001011111100011010110121211222221112211222122211121112112111222212111121112122211212222221211111111111111111111111111", "positions_angstrom": [[7.958, 3.794, 7.619], [5.996, 8.381, 10.04], [5.118, 6.359, 5.319], [9.864, 5.05, 6.068], [2.871, 9.745, 9.575], [0.905, 2.974, 9.824], [4.536, 4.239, 10.099], [3.242, 0.448, 12.8], [9.252, 0.925, 7.77], [0.346, 1.408, 5.637], [1.427, 6.555, 12.199], [6.62, 9.999, 7.633], [1.799, 3.466, 8.581], [5.679, 4.941, 7.408], [5.818, 0.955, 5.46], [6.37, 0.455, 15.191], [1.825, 1.175, 6.315], [6.306, 6.82, 10.432], [1.164, 7.209, 6.526], [4.845, 2.131, 6.011], [5.746, 4.946, 5.775], [6.106, 3.698, 9.69], [7.136, 2.157, 19.277], [1.703, 10.051, 6.32], [0.962, 1.505, 10.544], [4.973, 5.835, 10.29], [10.358, 6.429, 11.919], [9.56, 4.985, 11.634], [5.318, 7.782, 7.649], [0.31, 5.913, 7.1], [3.46, 8.271, 5.974], [4.167, 3.331, 11.364], [8.858, 8.914, 8.799], [5.643, 9.071, 8.582], [2.805, 9.0, 11.039], [2.117, 8.838, 8.399], [7.311, 4.863, 5.31], [4.976, 3.59, 5.259], [1.847, 2.175, 7.603], [2.095, 8.552, 6.801], [9.031, 7.363, 9.296], [5.963, 3.741, 13.245], [6.18, 0.878, 12.134], [9.296, 1.217, 6.141], [7.754, 0.478, 10.052], [3.324, 3.972, 9.043], [4.357, 10.012, 8.9], [9.771, 6.56, 8.125], [7.615, 6.522, 9.471], [6.4, 3.652, 8.092], [5.002, 7.804, 6.049], [8.697, 2.614, 5.565], [9.861, 7.384, 10.685], [8.28, 0.032, 5.591], [10.295, 0.47, 10.069], [6.899, 6.511, 11.931], [3.113, 8.484, 13.717], [9.03, 0.038, 9.131], [7.715, 0.947, 11.628], [0.872, 9.667, 12.886], [6.719, 10.214, 5.996], [3.318, 1.574, 5.737], [5.481, 2.404, 7.521], [0.937, 1.88, 12.128], [9.978, 10.258, 13.516], [8.514, 4.124, 6.123], [2.291, 0.727, 9.954], [6.064, 8.851, 5.371], [6.292, 4.654, 14.568], [4.938, 1.236, 14.957], [1.253, 4.799, 7.832], [2.498, 9.519, 12.575], [6.227, 2.446, 21.918], [9.229, 9.494, 19.556], [7.692, 2.443, 23.31], [9.353, 9.17, 14.591], [10.21, 4.034, 20.02], [0.974, 5.946, 21.921], [0.975, 9.45, 21.917], [0.977, 2.449, 21.927], [8.95, 9.459, 21.72], [3.738, 7.7, 23.676], [9.999, 9.33, 17.682], [1.021, 4.583, 13.799], [1.756, 9.445, 16.18], [6.544, 4.191, 23.74], [3.702, 9.46, 21.721], [1.228, 0.492, 17.547], [7.945, 4.826, 14.135], [3.737, 4.198, 23.687], [5.114, 7.694, 22.211], [7.697, 5.943, 23.309], [8.181, 2.512, 11.718], [1.3, 7.698, 23.729], [8.953, 2.447, 21.728], [5.108, 0.696, 22.21], [6.429, 4.014, 18.091], [5.761, 6.172, 14.532], [2.072, 1.718, 15.941], [10.358, 0.699, 22.212], [2.07, 1.958, 18.626], [4.354, 5.999, 19.562], [3.586, 9.217, 19.48], [6.55, 7.694, 23.736], [2.193, 5.968, 17.399], [6.059, 0.574, 18.535], [7.697, 9.448, 23.306], [3.542, 2.738, 19.566], [9.966, 0.78, 20.059], [4.589, 0.687, 19.988], [2.447, 5.946, 23.306], [6.224, 9.445, 21.921], [2.445, 2.447, 23.315], [8.984, 4.198, 23.683], [5.349, 5.662, 17.94], [1.293, 0.696, 23.739], [2.825, 4.651, 18.939], [7.784, 5.166, 19.075], [7.356, 9.755, 19.164], [0.244, 6.087, 17.893], [8.984, 0.695, 23.685], [6.931, 0.746, 16.725], [5.135, 4.11, 20.072], [8.804, 1.979, 15.946], [6.541, 0.696, 23.735], [1.812, 9.863, 19.08], [3.735, 0.699, 23.683], [1.296, 4.2, 23.741], [10.362, 7.699, 22.208], [9.107, 2.475, 19.281], [9.528, 5.826, 19.475], [10.361, 4.195, 22.215], [9.96, 7.71, 20.095], [8.951, 5.949, 21.724], [8.989, 7.7, 23.677], [3.704, 5.944, 21.724], [2.446, 9.451, 23.305], [3.702, 2.451, 21.729], [5.109, 4.192, 22.215], [8.794, 10.472, 12.419], [6.226, 5.942, 21.924], [9.916, 5.365, 14.83], [5.01, 7.813, 20.15], [10.287, 1.02, 14.515], [4.462, 9.785, 17.67], [2.94, 7.309, 18.756], [7.452, 7.55, 14.088], [9.563, 6.793, 13.33], [4.793, 2.493, 17.918], [8.818, 6.876, 15.83], [1.203, 2.582, 14.023], [5.94, 3.844, 15.931], [2.643, 6.121, 13.974], [4.598, 1.964, 12.771], [7.744, 4.377, 12.023], [1.006, 6.608, 15.486], [10.326, 8.219, 16.09], [8.271, 3.325, 17.357], [3.765, 2.813, 16.006], [3.256, 3.052, 13.993], [3.725, 9.0, 15.718], [3.444, 7.198, 16.086], [7.58, 1.266, 14.485], [6.056, 9.356, 14.947], [9.908, 1.437, 17.58], [2.88, 4.583, 16.101], [10.03, 3.389, 15.283]]}, "structure_after_r2SCAN": {"cell_angstrom": [10.5, 10.5, 29.0], "elements": "O O O O Si O Si O O O O O Si O O Si Si Si O Si Si O O O Si O Si O O Si O O O Si O O O O O Si Si O O Si O O O O O Si Si O O O O O O Si Si O Si O O O Si Si O O Si O O Si O Hf Hf O O O O O O O O O O O O Hf O O Hf Hf O O O Hf Hf O O Hf O Hf Hf O Hf Hf Hf Hf O O Hf O Hf O O O O O O O O O O Hf O O O O Hf Hf Hf Hf O O O O Hf O Hf O O Hf O O O O Gd O O O Zr O Gd Zr Zr O Zr O Zr O Zr O O O O O O", "tags": "01001111001000010100011011110001001000001110110010001011111100011010110121211222221112211222122211121112112111222212111121112122211212222221211111111111111111111111111", "positions_angstrom": [[7.958, 3.794, 7.619], [5.986, 8.383, 10.037], [5.118, 6.359, 5.319], [9.864, 5.05, 6.068], [2.873, 9.727, 9.551], [0.908, 2.953, 9.813], [4.495, 4.248, 10.05], [3.136, 0.323, 12.713], [9.252, 0.925, 7.77], [0.346, 1.408, 5.637], [1.412, 6.32, 12.013], [6.62, 9.999, 7.633], [1.799, 3.466, 8.581], [5.679, 4.941, 7.408], [5.818, 0.955, 5.46], [6.255, 0.274, 14.95], [1.825, 1.175, 6.315], [6.274, 6.802, 10.353], [1.164, 7.209, 6.526], [4.845, 2.131, 6.011], [5.746, 4.946, 5.775], [6.116, 3.722, 9.702], [7.066, 1.919, 19.008], [1.703, 10.051, 6.32], [0.944, 1.456, 10.474], [4.922, 5.843, 10.203], [10.332, 6.271, 11.801], [9.484, 4.879, 11.44], [5.318, 7.782, 7.649], [0.31, 5.913, 7.1], [3.46, 8.271, 5.974], [4.055, 3.328, 11.275], [8.858, 8.914, 8.799], [5.643, 9.071, 8.582], [2.778, 8.908, 10.953], [2.117, 8.838, 8.399], [7.311, 4.863, 5.31], [4.976, 3.59, 5.259], [1.847, 2.175, 7.603], [2.095, 8.552, 6.801], [9.001, 7.358, 9.271], [5.942, 3.539, 13.023], [6.07, 0.786, 11.947], [9.296, 1.217, 6.141], [7.698, 0.487, 9.932], [3.336, 3.97, 8.952], [4.357, 10.012, 8.9], [9.771, 6.56, 8.125], [7.567, 6.536, 9.368], [6.4, 3.652, 8.092], [5.002, 7.804, 6.049], [8.697, 2.614, 5.565], [9.797, 7.339, 10.675], [8.28, 0.032, 5.591], [10.295, 0.417, 10.005], [6.868, 6.422, 11.823], [3.052, 8.308, 13.554], [9.011, 0.022, 9.097], [7.632, 0.859, 11.527], [0.786, 9.486, 12.745], [6.719, 10.214, 5.996], [3.318, 1.574, 5.737], [5.481, 2.404, 7.521], [0.869, 1.75, 12.055], [9.873, 10.084, 13.321], [8.514, 4.124, 6.123], [2.299, 0.709, 9.923], [6.064, 8.851, 5.371], [6.168, 4.477, 14.342], [4.852, 1.101, 14.74], [1.253, 4.799, 7.832], [2.422, 9.381, 12.481], [6.141, 2.233, 21.599], [9.168, 9.275, 19.259], [7.606, 2.23, 22.992], [9.193, 8.982, 14.336], [10.09, 3.817, 19.739], [0.888, 5.733, 21.602], [0.888, 9.238, 21.599], [0.891, 2.236, 21.609], [8.864, 9.246, 21.401], [3.652, 7.487, 23.358], [9.953, 9.177, 17.395], [0.933, 4.432, 13.717], [1.699, 9.272, 15.928], [6.458, 3.978, 23.421], [3.615, 9.247, 21.403], [1.145, 0.288, 17.271], [7.808, 4.797, 13.968], [3.65, 3.985, 23.369], [5.028, 7.481, 21.892], [7.61, 5.73, 22.991], [8.169, 2.393, 11.658], [1.213, 7.486, 23.411], [8.866, 2.234, 21.41], [5.022, 0.483, 21.891], [6.343, 3.804, 17.831], [5.501, 5.942, 14.27], [1.974, 1.51, 15.659], [10.272, 0.486, 21.894], [2.081, 1.758, 18.251], [4.282, 5.794, 19.269], [3.502, 9.004, 19.21], [6.463, 7.481, 23.417], [2.072, 5.758, 17.183], [6.002, 0.35, 18.288], [7.61, 9.235, 22.988], [3.472, 2.548, 19.285], [9.898, 0.56, 19.756], [4.536, 0.46, 19.72], [2.36, 5.733, 22.988], [6.138, 9.232, 21.602], [2.359, 2.234, 22.996], [8.898, 3.985, 23.365], [5.252, 5.44, 17.647], [1.206, 0.483, 23.42], [2.754, 4.431, 18.716], [7.656, 4.99, 18.799], [7.309, 9.525, 18.843], [0.129, 5.7, 17.639], [8.897, 0.482, 23.366], [6.843, 0.553, 16.473], [5.066, 3.904, 19.779], [8.687, 1.755, 15.711], [6.455, 0.483, 23.417], [1.752, 9.682, 18.798], [3.648, 0.486, 23.365], [1.21, 3.987, 23.423], [10.275, 7.486, 21.889], [9.025, 2.254, 19.003], [9.402, 5.606, 19.204], [10.274, 3.983, 21.897], [9.884, 7.491, 19.776], [8.865, 5.736, 21.405], [8.902, 7.487, 23.358], [3.618, 5.731, 21.405], [2.359, 9.238, 22.986], [3.615, 2.238, 21.41], [5.022, 3.98, 21.896], [8.72, 10.327, 12.207], [6.139, 5.729, 21.606], [9.836, 5.199, 14.733], [4.939, 7.603, 19.844], [10.179, 0.808, 14.368], [4.403, 9.577, 17.432], [2.824, 7.098, 18.534], [7.338, 7.325, 13.949], [9.581, 6.59, 13.243], [4.746, 2.281, 17.675], [8.757, 6.733, 15.691], [1.09, 2.432, 13.916], [5.848, 3.638, 15.693], [2.672, 5.854, 13.805], [4.476, 1.851, 12.602], [7.677, 4.249, 11.818], [0.953, 6.439, 15.347], [10.284, 8.085, 15.782], [8.171, 3.107, 17.112], [3.666, 2.606, 15.838], [3.196, 2.974, 13.835], [3.686, 8.769, 15.518], [3.37, 6.972, 15.907], [7.483, 1.037, 14.226], [5.892, 9.182, 14.738], [9.849, 1.276, 17.313], [2.748, 4.358, 15.941], [9.826, 3.195, 15.002]]}, "run_times": ["melt and quench of 2 cells with the learned potential PET-MAD, 64 runs (167 atoms): 2,199 to 8,080 s each on 4 vCPUs (AMD EPYC, Intel Xeon).", "r²SCAN relaxation in VASP, 128 runs (167 atoms): 835 to 5,429 s each on 16 vCPUs (AMD EPYC, Intel Xeon).", "HSE06 single point in VASP, 4 runs (167 atoms): 1,705 to 3,071 s each on 16 vCPUs (AMD EPYC, Intel Xeon)."]}